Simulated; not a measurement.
{"formula": "Bi12SiO20", "space_group": "I23", "property": "relaxed structure and formation energy", "method": {"name": "r²SCAN", "program": "dft", "known_error": "On oxides and halides in our tests, it missed measured formation enthalpies by 0.07 eV per atom and volumes by 1% on average. Its competing phases and elements may have used one too. Put on one zero, their energies agreed within 0.13 meV per atom in nine of ten, but about one magnetic run in fifty ended in another state."}, "notes": ["A learned potential took the relaxation's first steps, and DFT finished it. No distortion of lower symmetry was looked for, except any that an order of spins or orbitals brings, so the crystal may be unstable against one.", "The values with spin–orbit coupling rest on a further run, with no atom moved. All the others leave it out. In our tests on four compounds of Pb, formation energies lay 0.12 eV per atom below measured enthalpies on average without the coupling, and 0.03 below with it.", "The hull is built from a list of measured and predicted phases of these elements, in the same method. Most of those were relaxed by a learned potential and then loosely by DFT, which in a few left the potential's cell as it was.", "Without spin–orbit coupling, which lowers free atoms of Tl, Pb, Bi and Po, the cohesive energy is too high.", "A label such as O1 counts that element's sites, in the structure's order.", "A crystal with this formula and space group has been made, but this one began from another, predicted structure, and needn't have the same arrangement of atoms.", "The formation energy is relative to rhombohedral Bi, diamond Si and O₂ molecules.", "With spin–orbit coupling a gap in r²SCAN is usually too narrow, so it needn't be nearer the real one than the gap without."], "caution": "Some of these results are doubtful; see the notes after them.", "values": {"formation_energy_eV_per_atom": -1.453, "energy_above_hull_meV_per_atom": 16, "cohesive_energy_eV_per_atom": 4.15, "band_gap_eV": 3.19, "gap_is_direct": false, "least_direct_gap_eV": 3.33, "density_g_per_cm3": 8.68, "volume_Å3_per_atom": 16.55, "magnetic_order": "none", "formation_energy_with_spin_orbit_eV_per_atom": -1.298, "band_gap_with_spin_orbit_eV": 2.68, "least_direct_gap_with_spin_orbit_eV": 2.76, "dimensions_of_bonding": 3, "is_polar": false, "nearest_neighbours_Å": {"Si–O": 1.64, "Bi–O": 2.12}, "neighbours": {"Bi": "6 O (3 at 2.12 to 2.23 and 3 at 2.61 to 2.76 Å)", "Si": "4 O at 1.64 Å [SiO₄ tetrahedron]", "O1": "1 Si at 1.64 Å and 3 Bi at 2.61 Å", "O2": "3 Bi at 2.23 Å", "O3": "4 Bi (2 at 2.12 to 2.18 and 2 at 2.65 to 2.76 Å, the nearest two 115° apart)"}, "shortest_distances_of_other_pairs_Å": {"Bi–Bi": 3.48, "Bi–Si": 3.86}, "lowest_mixture_of_other_formulas": [{"formula": "Bi2O3", "space_group": "P2_1/c", "share_of_atoms": 0.808, "formation_energy_eV_per_atom": -1.284, "structure_is_from": "the Materials Project"}, {"formula": "Bi4Si3O12", "space_group": "I-43d", "share_of_atoms": 0.192, "formation_energy_eV_per_atom": -2.179, "structure_is_from": "the Materials Project"}], "energy_above_that_mixture_meV_per_atom": 3}, "measured": ["Measured: band gap 3.16 eV (powder, diffuse reflectance UV-vis absorption edge).", "Measured: band gap 3.25 eV (single crystal, spectroscopic ellipsometry).", "Measured: density 9.2 g/cm³ (sillenite).", "Measured: density 9.21 g/cm³ (single crystal, 298 K).", "Measured: volume 15.63 Å³/atom (diffraction)."], "structure": {"cell": {"a": 10.3}, "sites": [["Bi", "24f", 0.05, 0.1791, 0.3258], ["Si", "2a", 0, 0, 0], ["O", "8c", 0.092, 0.092, 0.092], ["O", "8c", 0.2388, 0.2388, 0.2388], ["O", "24f", 0.0081, 0.3665, 0.2525]], "relaxed_in": "r²SCAN", "before_relaxation": {"source": "a calculated one from the Open Quantum Materials Database", "space_group": "I23", "cell": {"a": 10.186}, "sites": [["Bi", "24f", 0.0462, 0.1784, 0.3255], ["Si", "2a", 0, 0, 0], ["O", "8c", 0.0932, 0.0932, 0.0932], ["O", "8c", 0.2418, 0.2418, 0.2418], ["O", "24f", 0.0087, 0.3686, 0.2432]]}}, "notes_on_the_results": {"notes": ["Through its 6 O, Bi shares faces with 2 Bi, edges with 3 Bi, and corners with 4 Bi (Bi–O–Bi 115 to 148°) and 1 Si. Through its 4 O, Si shares corners with 12 Bi.", "The crystal lies 16 meV per atom above another structure of this formula, a measured one (COD 1533225) in space group I23 too but with its atoms arranged differently. That structure has a formation energy of −1.469 eV per atom and 15.8 Å³ per atom, and is listed with 33 atoms in its primitive cell. On its own mesh of k-points, that structure's gap is 2.9 eV in r²SCAN.", "No moments survive from a start with parallel spins.", "The band gap is indirect, from a point near k = (0.13, 0, 0) to a point near k = (0.67, 0, 0). The least direct gap lies at a point near k = (0.54, 0, 0). Here k is in the reciprocal axes of the conventional cell.", "Its band edges weren't searched for again with spin–orbit coupling, so its gap with that may be too wide.", "Without spin–orbit coupling, a wide gap in r²SCAN of an oxide of Bi is typically within about 10% of the measured edge of absorption."]}, "run_times": {"relaxation_and_ground_state": ["The learned potential PET-MAD, first guess at the structure, which DFT may not use (33 atoms): 14 s on 4 vCPUs (Intel Xeon).", "r²SCAN single point, 2 runs (33 atoms, 3×3×3 k-mesh): 24 s and 49 s (spin-polarised) on 4 vCPUs (AMD EPYC).", "r²SCAN relaxation, 2 runs (33 atoms): 22 s (3×3×3 k-mesh, 7 steps) and 22 s (5×5×5 k-mesh, 2 steps) on 16 vCPUs (AMD EPYC).", "r²SCAN single point with band energies, 3 runs (33 atoms, 3×3×3 k-mesh): from 22 s (bands at 25 k-points) to 40 s (bands at 57 k-points) on 16 vCPUs (AMD EPYC), summing to 93 s.", "r²SCAN+SOC single point with band energies (33 atoms, 3×3×3 k-mesh, bands at 10 k-points): 42 s on 16 vCPUs (AMD EPYC).", "Together these used 54 vCPU-minutes."]}}